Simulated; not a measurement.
{"formula": "ZrTi4Ru", "space_group": "C2/m", "property": "orbital make-up of the electronic states", "method": {"name": "r²SCAN, with Löwdin's projections of the states", "program": "our DFT code", "known_error": "In our tests on 61 crystals, our DFT code and VASP agreed within 0.05 eV on a centre and 1 point on a share nine times in ten, but another choice of orbitals often changes a share by 10 to 60% of itself, and typically moves a centre by 0.1 eV, or by 0.3 for an early metal's d and 0.7 for a metal's p."}, "notes": ["Our DFT code projects the states on free atoms' orbitals, made orthogonal by Löwdin's method, and our own script averages over energy, so counts and shares are approximate.", "A shell's centre is the mean energy of the middle 80% of its filled states, over all its element's atoms, and its marks are the means around their 10% and 90% points. Its count includes its share of the bonds, so a formally empty shell has one too.", "Energies are from the Fermi level, and states are counted down to −12 eV, or −17 for Zr 4d and Ti 3d. A shell may have gaps between its marks, so its centre is a mean and needn't be a level. Weight in a distant band can pull a mark far out, and the centre too.", "Densities of states are of both spins, and are converged to about 5%, except beside narrow peaks and in dips. Those at the Fermi level are averaged over about 0.1 eV, so beside a steep edge they take in its tail.", "The rest of the states lies in shells that aren't named, such as most elements' outer s, or in no orbital, as between the atoms. Most metals' empty p shells aren't projected on, so their neighbours' counts and shares take in part of that weight."], "structure": {"cell": {"a": 9.777, "b": 4.525, "c": 5.578, "beta": 123.09}, "sites": [["Zr", "2a", 0, 0, 0], ["Ti", "4i", 0.294, 0, 0.6499], ["Ti", "4i", 0.3473, 0, 0.1919], ["Ru", "2c", 0, 0, 0.5]], "relaxed_in": "r²SCAN", "starting_structure": "a calculated one from the Alexandria database"}, "values": {"filled_shells": {"Zr 4d": {"electrons_per_atom": 3.2, "centre_eV": -1.87, "lower_mark_eV": -3.5, "upper_mark_eV": -0.5}, "Ti 3d": {"electrons_per_atom": 2.9, "centre_eV": -1.46, "lower_mark_eV": -3.2, "upper_mark_eV": -0.3}, "Ru 4d": {"electrons_per_atom": 7.4, "centre_eV": -2.82, "lower_mark_eV": -3.6, "upper_mark_eV": -1.7}}, "states_at_the_fermi_level_per_eV_per_atom": 0.89, "mean_states_per_eV_per_atom_in_ranges_from_the_fermi_level": {"−1.5 to 0 eV": 1.09, "−0.3 to 0 eV": 0.9, "0 to 0.3 eV": 1.03, "0 to 1.5 eV": 1.25}, "shares_at_the_fermi_level_percent": {"Ti 3d": 70, "Zr 4d": 12, "Ru 4d": 3, "the rest": 15}, "states_at_the_fermi_level_per_eV_per_atom_of_its_element": {"Zr 4d": 0.62, "Ti 3d": 0.94, "Ru 4d": 0.16}}, "ground_state": {"method": "r²SCAN", "program": "our DFT code", "energy_above_hull_meV_per_atom": 38, "magnetic_order": "none"}, "notes_on_the_results": {"notes": ["Within 1.5 eV of the Fermi level the density of states, per eV and atom and averaged over about 0.1 eV, is highest (1.95) at the upper end of that range. Within 1.5 eV of the Fermi level it is lowest (0.89) at +0.05 eV."]}, "run_times": {"this_property": ["Our DFT code, r²SCAN single point with density of states (6 atoms, 10×10×10 k-mesh, 19×19×19 k-mesh for the density of states): 46 s on 16 vCPUs (AMD EPYC)."]}}